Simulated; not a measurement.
{"formula": "CdIn2GeAs4", "space_group": "I-42m", "property": "point defect", "of": {"defect": "Sn on In's site"}, "method": {"name": "DD-RSH-CAM supercell at one k-point, with the atoms held where r²SCAN+rVV10 left them after a search in PBEsol, and corrected for its size", "program": "VASP 6.6.1, with our DFT code for the band gap and the permittivities, and pydefect 0.10.1 for the correction", "known_error": "Seventeen donors' levels were 0.19 eV from measured ones on average, but the six deeper than 0.1 eV were 0.4 off and the worst 1.7."}, "notes": ["Those differ slightly, which adds to the error of any difference between the runs, and can by itself fail a check.", "Charges from +1 to −1 were calculated, in a supercell of 48 atoms whose images lie 11.2 Å apart. There, at one mean-value k-point, away from Γ, VASP relaxed eight defect structures with PBEsol, and then, with r²SCAN+rVV10, the best at each charge that the defect held. A relaxation stops, often at its first step in the second functional, once it is predicted to gain under 4 meV more in the first or 8 meV in the second, and that gain is counted. One that runs out of steps may have up to 50 meV left. The size correction (after Kumagai and Oba) uses a static permittivity of 15.4 to 15.5 by axis, from our DFT code's perturbation theory with r²SCAN. That functional gives this crystal a direct gap of only 0.16 eV, so the permittivity is a rough one, from a coarse k-mesh that avoids the points of high symmetry.", "A shallow level's depth isn't the hybrid's own, since the model takes its mass and permittivity from the study in r²SCAN."], "caution": "Some of these results are doubtful; see the notes after them.", "structure": {"cell": {"a": 6.024, "c": 11.69}, "sites": [["Cd", "2a", 0, 0, 0], ["In", "4d", 0, 0.5, 0.25], ["Ge", "2b", 0, 0, 0.5], ["As", "8i", 0.235, 0.235, 0.3811]], "relaxed_in": "r²SCAN+rVV10", "starting_structure": "a calculated one from the Alexandria database"}, "values": {"host_band_gap_eV": 0.54, "stable_charges": [1, 0], "transition_levels": [{"charges": "+1/0", "above_valence_band_eV": 0.54, "below_conduction_band_eV": 0.0, "kind": "shallow donor"}]}, "ground_state": {"method": "r²SCAN+rVV10", "program": "our DFT code", "energy_above_hull_meV_per_atom": 6, "magnetic_order": "none"}, "notes_on_the_results": {"notes": ["VASP then ran DD-RSH-CAM on two of the defect's structures and on the perfect cell, with the atoms held. Those are the states that were stable in r²SCAN or might become so, and the hybrid hasn't tested any other charge. The valence-band top is the perfect cell's highest level, moved by r²SCAN's step from its k-point to the true top, and the gap of 0.5 eV is DD-RSH-CAM's by our DFT code. DD-RSH-CAM's share of exact exchange falls from 100% at short range to 7% at long range, which is the inverse of the crystal's electronic permittivity, and is half way between at 0.4 Å.", "As the Fermi level rises through the gap, the defect's charge goes from +1 to 0. (+1/0) is shallow: no deeper state of its electron was found, and a hydrogen-like model with a calculated band mass of 0.051 free-electron masses binds it by under 0.01 eV. No negative state was found to be stable in the gap.", "Counting from the valence-band top, the study from r²SCAN+rVV10's energies, in HSE06's gap of 0.5 eV, has (+1/0) shallow, under 0.01 eV from the conduction-band bottom by a hydrogen-like model.", "At a charge of +1, it has 4 As at 2.62 Å, where In had 4 As at 2.63 Å.", "With so narrow a gap in r²SCAN the bands are far from parabolic, so the band mass is rough, and so is a shallow level's depth. Only the nearest neighbours are listed, so longer bonds may be left out.", "The remaining notes are on the crystal's structure and ground state.", "In r²SCAN+rVV10, a gap as narrow as this crystal's is often half the real one, or less."]}, "run_times": {"this_property": ["Our DFT code, r²SCAN DFPT permittivity and Born charges with their ground state (8 atoms, 200 k-points, 9×9×9 k-mesh for the density and further k-points of its own for the field's response): 52 s on 16 vCPUs (AMD EPYC).", "Our DFT code, RPA@r²SCAN dielectric matrix at one q-point with its ground state (8 atoms, 4 k-points, 885 empty bands, 150 eV screening cutoff): 27 s on 16 vCPUs (AMD EPYC).", "Our DFT code, DD-RSH-CAM single point (8 atoms, 75 k-points): 48 s on 16 vCPUs (AMD EPYC).", "Our DFT code, DD-RSH-CAM's screened stand-in single point with band energies (8 atoms, 75 k-points, bands at 3 k-points): 97 s on 16 vCPUs (AMD EPYC).", "Our DFT code, r²SCAN single point, 2 runs (8 atoms): 11 s (75 k-points) and 14 s (200 k-points) on 4 vCPUs (AMD EPYC).", "Our DFT code, r²SCAN single point with band energies, 5 runs (8 atoms, 5×5×5 k-mesh): from 8 s (bands at 4 k-points) to 22 s (bands at 70 k-points) on 4 vCPUs (AMD EPYC), summing to 64 s.", "Our DFT code, HSE06 single point (8 atoms, 75 k-points): 41 s on 16 vCPUs (AMD EPYC).", "Our DFT code, HSE06 single point with band energies (8 atoms, 75 k-points, bands at 3 k-points): 69 s on 16 vCPUs (AMD EPYC).", "Our DFT code, r²SCAN DFPT permittivity and Born charges with their ground state (8 atoms, 75 k-points): 11 min on 4 vCPUs (AMD EPYC).", "Our DFT code, r²SCAN DFPT Γ-point phonons with their ground state (8 atoms, 75 k-points): 10 min on 16 vCPUs (AMD EPYC).", "pydefect, finite-size charge corrections, 9 runs: 2 to 3 s each on 4 vCPUs, summing to 20 s.", "Its runs, timed or not, include those on the perfect crystal, and the semilocal search for the defect's structures."]}}